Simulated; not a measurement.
{"formula": "Sc2Ge2O7", "space_group": "C2/m", "property": "point defect", "of": {"defect": "Ge on Sc's site"}, "method": {"name": "r²SCAN supercell at one k-point, searched from several starting structures in PBEsol, corrected for its size, and set against HSE06's band edges", "program": "VASP 6.6.1, with our DFT code for the band edges and the permittivity, and pydefect 0.10.1 for the correction", "known_error": "This sort of defect wasn't checked systematically, but donors' levels deeper than 0.1 eV were 0.4 eV from measured ones on average, and anion vacancies' 0.6 eV; formation energies were 0.5 eV off for Schottky and Frenkel pairs, nearly all in halides, and a like calculation of neutral oxygen vacancies was 0.8 eV off."}, "notes": ["Charges from +1 to −1 were calculated, in a supercell of 66 atoms whose images lie 9.8 Å apart. There, at one mean-value k-point, away from Γ, VASP relaxed nine defect structures with PBEsol, and then, with r²SCAN, the best at each charge that the defect held. A relaxation stops, often at its first step in the second functional, once it is predicted to gain under 4 meV more in the first or 8 meV in the second, and that gain is counted. One that runs out of steps may have up to 50 meV left. The size correction (after Kumagai and Oba) uses a static permittivity of 12 to 43 by axis.", "The remaining notes are on the crystal's structure and ground state.", "The gap in r²SCAN is typically 20 to 30% too narrow, by our tests."], "caution": "Some of these results are doubtful; see the notes after them.", "values": {"host_band_gap_eV": 6.33, "stable_charges": [1, -1], "transition_levels": [{"charges": "+1/-1", "above_valence_band_eV": 4.05, "below_conduction_band_eV": 2.28}], "formation_energy_with_fermi_level_at_valence_band_top_eV": {"+1": -2.82, "0": 1.99, "-1": 5.29}, "formation_energy_with_fermi_level_in_mid_gap_eV": 0.35, "growth_for_these_energies": {"favours_the_defect": "most", "chemical_potentials_from_elements_at_0_K_eV": {"Ge": 0.0, "Sc": -5.66}, "in_equilibrium_with": ["elemental Ge", "solid GeO₂ from the Materials Project"]}, "opposite_growth": {"chemical_potentials_from_elements_at_0_K_eV": {"Ge": -3.25, "Sc": -8.1}, "in_equilibrium_with": ["O₂ gas at 1000 K and 1 bar", "solid Sc₂GeO₅ from the Materials Project"], "adds_to_formation_energy_eV": 0.81}}, "structure": {"cell": {"a": 6.569, "b": 8.696, "c": 4.921, "beta": 102.68}, "sites": [["Sc", "4g", 0, 0.3093, 0], ["Ge", "4i", 0.2369, 0, 0.4039], ["O", "2c", 0, 0, 0.5], ["O", "4i", 0.4128, 0, 0.7296], ["O", "8j", 0.2382, 0.1669, 0.2046]], "relaxed_in": "r²SCAN", "starting_structure": "a calculated one from the Open Quantum Materials Database"}, "ground_state": {"method": "r²SCAN", "program": "our DFT code", "energy_above_hull_meV_per_atom": 11, "magnetic_order": "none"}, "notes_on_the_results": {"notes": ["The perfect crystal gains by a distortion that a defect or a carrier set off in another calculation, so it is probably unstable at 0 K, and these numbers are for the undistorted form.", "Aligned by the mean electrostatic potential, HSE06's valence-band top lies 0.78 eV below r²SCAN's, and its conduction-band bottom 0.45 eV above r²SCAN's, whose gap is 5.11 eV with the supercell's settings. Unless it is said below, a deep level stays put while those edges move, so its depth changes by that edge's shift.", "The level (+1/−1) takes more than one electron at once (negative U), and there the charge 0 lies 0.75 eV higher.", "At a charge of +1, it has 6 O at 1.90 to 1.98 Å, where Sc had 6 O at 2.07 to 2.18 Å. At a charge of −1, it has 4 O at 2.08 to 2.29 Å, where Sc had 6 O at 2.07 to 2.18 Å (of which 2 O are now 2.63 to 2.83 Å away), and lies 0.3 Å off the site.", "These energies put the crystal 3 meV per atom above its competing phases of other formulas, which is within the functional's error, so it is taken as level with them, which narrows the chemical potentials' range or fixes them.", "O₂ is taken as no richer than at 1000 K and 1 bar, and all else is at 0 K. With the Fermi level less than 2.82 eV above the valence-band top, or less than 1.04 eV below the conduction-band bottom, its energy is below zero, so it would form until it had pushed the Fermi level back.", "Only the nearest neighbours are listed, so longer bonds may be left out. HSE06 often makes so wide a gap too narrow, by a few tenths of an eV or, in the widest, by over 2 eV, so levels may lie further from one edge or both than is given, and one just inside the true gap may be missed. The edges' error also passes into the formation energies of charged states, and of those with a shallow or localised carrier.", "The remaining notes are on the crystal's structure and ground state.", "The crystal lies 11 meV per atom above another structure of this formula, one from the Materials Project in space group Fd-3m."]}, "run_times": {"this_property": ["Our DFT code, r²SCAN single point (11 atoms, 80 k-points): 5 s on 4 vCPUs (AMD EPYC).", "Our DFT code, HSE06 single point with band energies (11 atoms, 48 k-points, bands at 2 k-points): 27 s on 16 vCPUs (AMD EPYC).", "Our DFT code, r²SCAN single point with band energies (11 atoms, 144 k-points, bands at 4 k-points): 7 s on 4 vCPUs (AMD EPYC).", "Our DFT code, r²SCAN DFPT Γ-point phonons, permittivity and Born charges with their ground state (11 atoms, 80 k-points, further k-points of its own for the field's response): 20 s on 16 vCPUs (AMD EPYC).", "pydefect, finite-size charge corrections, 8 runs: 2 to 4 s each on 4 vCPUs (AMD EPYC), summing to 24 s.", "Its runs, timed or not, include those on the perfect crystal, and any on an element, but not those behind its hull of competing phases."]}}